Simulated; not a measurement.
{"formula": "TiSiTe3", "space_group": "R-3", "property": "band gap and magnetic moments under pressure", "method": {"name": "r²SCAN+rVV10, from cells of slightly less and more volume with the shape and atoms relaxed, at 0 K", "program": "dft", "known_error": "In our tests of r²SCAN on nine mostly stiff crystals without moments, the gap's dE/d ln V was on average 1.0 eV from the measured one and its dE/dP 7 meV per GPa, though a soft crystal's error per GPa can be many times that, and those tests say nothing of a magnet's slopes."}, "notes": ["Its molecules, chains or layers are only weakly bound to one another, so the modulus, and any slope per GPa, is rough.", "The slopes leave out spin–orbit coupling, which can change them.", "The remaining notes are on the crystal's structure and ground state.", "Without a U, the gap in r²SCAN+rVV10 of a compound with moments on an open d shell can be several times too narrow.", "r²SCAN+rVV10 can choose the wrong magnetic order, or give one to a crystal that really has none."], "caution": "Some of these results are doubtful; see the notes after them.", "structure": {"cell": {"a": 6.86, "c": 21.079}, "sites": [["Ti", "6c", 0, 0, 0.1662], ["Si", "6c", 0, 0, 0.4458], ["Te", "18f", 0.0011, 0.3542, 0.4147]], "relaxed_in": "r²SCAN+rVV10", "starting_structure": "a calculated one from the Alexandria database"}, "values": {"gap_slope_with_pressure_meV_per_GPa": -40.6, "gap_slope_with_log_volume_eV": 0.98, "least_direct_gap_slope_with_log_volume_eV": 0.55, "log_moment_slope_with_log_volume": 0.52, "hydrostatic_bulk_modulus_GPa": 24.1}, "ground_state": {"method": "r²SCAN+rVV10", "program": "dft", "energy_above_hull_meV_per_atom": 31, "band_gap_eV": 0.31, "band_gap_with_spin_orbit_eV": 0.3, "magnetic_order": "antiferromagnetic", "kind_of_order_is_decided_in_this_method": false}, "notes_on_the_results": {"notes": ["With 1% less and more volume (steps of 0.01 in ln V), and the shape and atoms relaxed, in the same magnetic order, the pressure changes by +0.25 and −0.23 GPa, which is a bulk modulus of 24.1 GPa. Each 1% of volume changes a by 0.15% and c by 0.71%.", "The r²SCAN+rVV10 gap changes by −10 meV when squeezed and by +9 meV when stretched, so dE/d ln V is 0.98 eV and dE/dP is −40.6 meV per GPa.", "The least direct gap changes by −6 meV when squeezed and by +5 meV when stretched, so its dE/d ln V is 0.55 eV and its dE/dP is −22.8 meV per GPa.", "The integral of the spin density's size, which is 0.24 μB per atom, changes by −0.55% when squeezed and by +0.49% when stretched, so d ln m/d ln V is 0.52.", "Its elastic constants didn't settle whether the structure is mechanically stable, and these results are for it with its symmetry kept.", "A slope of under 1 eV in the volume is within the method's error, so even its sign is unsure.", "The remaining notes are on the crystal's structure and ground state.", "The magnetic order is undecided, since the states that were compared may fill their orbitals differently.", "In its magnetic order, a distortion strains the crystal by up to 0.7% and shifts atoms by up to 0.06 Å, which is averaged out in the structure that is given."]}, "run_times": {"this_property": ["r²SCAN+rVV10 relaxation in a fixed cell, 11 runs (20 atoms, 72 k-points, spin-polarised): from 58 s (1 step) to 3.6 min (5 steps) on 16 vCPUs, summing to 24 min.", "r²SCAN+rVV10 single point with band energies, 3 runs (20 atoms, 72 k-points, bands at 54 k-points, spin-polarised): 51 to 88 s each on 16 vCPUs (AMD EPYC), summing to 3.3 min.", "Together these used 7.4 vCPU-hours."]}}